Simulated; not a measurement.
{"formula": "(ClO2)BF4", "space_group": "Cc", "property": "electric field gradients and quadrupole couplings", "method": {"name": "r²SCAN+rVV10", "program": "dft", "known_error": "In our tests on 74 crystals, 83 quadrupole couplings of various elements lay typically 10% from the measured ones, and within 25% four times in five, though small ones can be far off."}, "notes": ["The gradients are for atoms at rest. Vzz is the tensor's principal value of largest size. A coupling is the size of eQVzz/h, for the isotope's tabulated quadrupole moment Q (Stone, IAEA, INDC(NDS)-0833, 2021). A site's number counts its element's sites in the structure's order.", "The remaining notes are on the crystal's structure and ground state.", "In a crystal of molecules, the gap in r²SCAN+rVV10 was typically 35 to 45% narrower than by G₀W₀ in our tests."], "caution": "Some of these results are doubtful; see the notes after them.", "structure": {"cell": {"a": 5.226, "b": 8.246, "c": 9.389, "beta": 100}, "sites": [["B", "4a", 0, 0.0743, 0], ["Cl", "4a", 0.0024, 0.429, 0.2367], ["O", "4a", 0.4286, 0.2135, 0.8029], ["O", "4a", 0.4496, 0.0798, 0.2972], ["F", "4a", 0.1454, 0.2093, 0.048], ["F", "4a", 0.1423, 0.0684, 0.5482], ["F", "4a", 0.2632, 0.4264, 0.5471], ["F", "4a", 0.4526, 0.4299, 0.3457]], "relaxed_in": "r²SCAN+rVV10", "starting_structure": "a measured one from the Crystallography Open Database"}, "values": {"sites": {"B": {"Vzz_1e21_V_per_m2": -0.38, "asymmetry": 0.86, "isotope": "11B", "quadrupole_coupling_size_MHz": 0.376, "highest_NQR_line_MHz": 0.21}, "Cl": {"Vzz_1e21_V_per_m2": -19.5, "asymmetry": 0.21, "Vzz_axis": "at 59° to its shortest bond (to O)", "isotope": "35Cl", "quadrupole_coupling_size_MHz": 38.5, "highest_NQR_line_MHz": 19.4}, "O1": {"Vzz_1e21_V_per_m2": -15.7, "asymmetry": 0.34, "isotope": "17O", "quadrupole_coupling_size_MHz": 9.71, "highest_NQR_line_MHz": 2.85}, "O2": {"Vzz_1e21_V_per_m2": -15.2, "asymmetry": 0.41, "isotope": "17O", "quadrupole_coupling_size_MHz": 9.4, "highest_NQR_line_MHz": 2.74}, "F1": {"Vzz_1e21_V_per_m2": 14.3, "asymmetry": 0.01}, "F2": {"Vzz_1e21_V_per_m2": 13.7, "asymmetry": 0.4}, "F3": {"Vzz_1e21_V_per_m2": 14.6, "asymmetry": 0.11}, "F4": {"Vzz_1e21_V_per_m2": 13.2, "asymmetry": 0.47}}}, "ground_state": {"method": "r²SCAN+rVV10", "program": "dft", "energy_above_hull_meV_per_atom": 0, "magnetic_order": "none"}, "notes_on_the_results": {"notes": ["By Löwdin's projections, Cl's p orbital along the axis of Vzz holds 1.28 electrons, and the two across it 1.03 each on average. These counts move charge from anions to cations, so they compare only between sites with like neighbours, and to about 0.03 electron. In our tests such counts followed large changes of a gradient, but not always those of about 10%.", "Where the asymmetry is near 1, Vzz's sign and axis say little.", "The remaining notes are on the crystal's structure and ground state.", "Its volume ends 12% smaller than in the measured structure from which it began. The calculation leaves out thermal and zero-point expansion."]}, "run_times": {"this_property": ["r²SCAN+rVV10 single point with electric field gradients (16 atoms, 196 k-points): 13 s on 16 vCPUs (AMD EPYC).", "r²SCAN+rVV10 single point (16 atoms, 196 k-points): 12 s on 16 vCPUs (AMD EPYC).", "Together these used 6.7 vCPU-minutes."]}}